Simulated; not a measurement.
{"formula": "KBaInBr6", "space_group": "P-31c", "property": "orbital make-up of the electronic states", "method": {"name": "r²SCAN+rVV10, with Löwdin's projections of the states", "program": "our DFT code", "known_error": "In our tests on 61 crystals, our DFT code and VASP agreed within 0.05 eV on a centre and 1 point on a share nine times in ten, but another choice of orbitals often changes a share by 10 to 60% of itself, and typically moves a centre by 0.1 eV, or by 0.3 for an early metal's d and 0.7 for a metal's p."}, "notes": ["Our DFT code projects the states on free atoms' orbitals, made orthogonal by Löwdin's method, and our own script averages over energy, so counts and shares are approximate.", "A shell's centre is the mean energy of the middle 80% of its filled states, over all its element's atoms, and its marks are the means around their 10% and 90% points. Its count includes its share of the bonds, so a formally empty shell has one too.", "Energies are from the valence-band top, and states are counted down to −17 eV. A shell may have gaps between its marks, so its centre is a mean and needn't be a level. Weight in a distant band can pull a mark far out, and the centre too.", "The shares of the highest filled and the lowest empty state are means over any states that are degenerate with them. Those within 0.3 eV can differ, since a flatter band nearby can outweigh that state.", "The rest of the states lies in shells that aren't named, such as most elements' outer s, or in no orbital, as between the atoms. Most metals' empty p shells aren't projected on, so their neighbours' counts and shares take in part of that weight.", "The empty d shell of Ba is projected on for the shares, and not for the counts.", "The d shell of Ba is wide enough to take in part of the neighbours' states, so its weight in the filled states can be too high.", "These states are calculated without spin–orbit coupling, which would split Ba 5p, Br 4p and In 5p.", "The remaining notes are on the crystal's structure and ground state.", "The gap of a halide in r²SCAN+rVV10 is typically 25 to 35% too narrow, by our tests."], "values": {"filled_shells": {"K 3p": {"electrons_per_atom": 6.0, "centre_eV": -11.88, "lower_mark_eV": -12.0, "upper_mark_eV": -11.8}, "Ba 5p": {"electrons_per_atom": 6.0, "centre_eV": -11.21, "lower_mark_eV": -11.8, "upper_mark_eV": -11.2}, "In 5s": {"electrons_per_atom": 0.9, "centre_eV": -5.44, "lower_mark_eV": -13.7, "upper_mark_eV": -4.6}, "In 5p": {"electrons_per_atom": 1.5, "centre_eV": null, "lower_mark_eV": null, "upper_mark_eV": -2.3}, "Br 4p": {"electrons_per_atom": 5.6, "centre_eV": -1.09, "lower_mark_eV": -2.6, "upper_mark_eV": -0.3}}, "shares_within_0.3_eV_of_the_valence_band_top_percent": {"Br 4p": 98, "Ba 5d": 1, "the rest": 1}, "shares_within_0.3_eV_of_the_conduction_band_bottom_percent": {"In 5s": 47, "Br 4p": 36, "Ba 5d": 7, "the rest": 10}, "shares_of_the_highest_filled_state_percent": {"Br 4p": 99, "the rest": 1}, "shares_of_the_lowest_empty_state_percent": {"In 5s": 40, "Br 4p": 28, "Ba 5d": 3, "the rest": 28}}, "structure": {"cell": {"a": 7.774, "c": 12.712}, "sites": [["K", "2b", 0, 0, 0], ["Ba", "2c", "1/3", "2/3", 0.25], ["In", "2d", "2/3", "1/3", 0.25], ["Br", "12i", 0.0515, 0.3859, 0.6264]], "relaxed_in": "r²SCAN+rVV10", "starting_structure": "a calculated one from the Alexandria database"}, "ground_state": {"method": "r²SCAN+rVV10", "program": "our DFT code", "energy_above_hull_meV_per_atom": 65, "magnetic_order": "none"}, "notes_on_the_results": {"notes": ["Part of In 5p lies far down, among the s bands, which pull its lower mark down to −13.6 eV, and can pull its centre too, which comes out at −6.12 eV, so neither is given as a value.", "The highest energy at which K 3p holds most of the states is −11.82 eV, and the next band begins 0.50 eV above that. The highest energy at which Ba 5p holds most of the states is −11.12 eV, and the next band begins 6.40 eV above that."]}, "run_times": {"this_property": ["Our DFT code, r²SCAN+rVV10 single point with density of states, 2 runs (18 atoms, 48 k-points, 405-point k-mesh for the density of states): 44 to 49 s each on 16 vCPUs (Intel Xeon).", "Of these, the runs added for the analysis of the shells (methods run: r²SCAN+rVV10) used 12 vCPU-minutes.", "Of these, the runs added for the analysis of the band edges (methods run: r²SCAN+rVV10) used 13 vCPU-minutes.", "A calculation may also rest on runs that weren't added for it."]}}